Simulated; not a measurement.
{"formula": "Co2ZnAl3", "space_group": "P4/mmm", "property": "magnetic moments under pressure", "method": {"name": "r²SCAN, from cells of slightly less and more volume with the shape and atoms relaxed, at 0 K", "program": "dft", "known_error": "In our tests of r²SCAN on three strongly magnetic metals, the net moment's fall with pressure was within 12% of the measured one in two of them, but three times too small in YFe₂, and in 29 crystals whose d ln m/d ln V was 1 or more, another meta-GGA found no magnetic order in half, and typically differed by a factor of two in the rest."}, "notes": ["The remaining notes are on the crystal's structure and ground state.", "r²SCAN puts the magnetic metals Cr, Fe and Co too low in energy beside many of their compounds, so one that has been made can seem unstable, most of all where that element is among its competing phases.", "r²SCAN can give a metal moments that are too large, or that the real one lacks, and can choose the wrong order."], "values": {"log_moment_slope_with_log_volume": 1.43, "hydrostatic_bulk_modulus_GPa": 139}, "structure": {"cell": {"a": 2.915, "c": 8.833}, "sites": [["Co", "2g", 0, 0, 0.3369], ["Zn", "1a", 0, 0, 0], ["Al", "1d", 0.5, 0.5, 0.5], ["Al", "2h", 0.5, 0.5, 0.1936]], "relaxed_in": "r²SCAN", "starting_structure": "a calculated one from the Alexandria database"}, "ground_state": {"method": "r²SCAN", "program": "dft", "energy_above_hull_meV_per_atom": 52, "magnetic_order": "antiferromagnetic"}, "notes_on_the_results": {"notes": ["With 2% less and more volume (steps of 0.02 in ln V), and the shape and atoms relaxed, in the same magnetic order, the pressure changes by +2.91 and −2.64 GPa, which is a bulk modulus of 139 GPa. Each 1% of volume changes a by 0.29% and c by 0.43%.", "The integral of the spin density's size, which is 0.35 μB per atom, changes by −2.83% when squeezed and by +2.91% when stretched, so d ln m/d ln V is 1.43."]}, "run_times": {"this_property": ["r²SCAN relaxation in a fixed cell, 5 runs (12 atoms, 576 k-points, spin-polarised): from 12 s (2 steps) to 30 s (4 steps) on 16 vCPUs (Intel Xeon), summing to 1.7 min."]}}